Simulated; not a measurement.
{"series": "Ca on Ga's site in different crystals, at a charge of −1, as a scatterer of heat", "what_changes": "the host, in order of its own conductivity", "about": "These values are gathered from the members' own records, and the series may have further members that aren't given here. A pair of members is compared in the methods that have both. The methods disagree on it if two put it in opposite orders, each by more than any stated margin, and it's otherwise too close to tell if one is within that margin. Signs are counted likewise. A percentage is null where the mean size is within the margin. Agreement between methods doesn't show that they're right.", "quantities": [{"quantity": "the thermal resistivity that 1e20 defects per cm³ add at 300 K, in m K/kW", "methods_and_checks": ["Each value is from VASP's force constants in that method, our T-matrix for one defect, and phono3py's Boltzmann equation, with our own sum over the three lowest branches. HSE06 and PBEsol take part of their force constants from r²SCAN, so the three aren't independent. Scattering by free carriers is left out, and for dopants that give them the measured added resistivity is typically four times r²SCAN's. For other impurities r²SCAN's is typically off by a factor of 1.6, either way. Both missed our pass mark of 1.5. Defects nearly always lower the conductivity, so the tally of signs says little here."], "members": [{"member": "β-Ga2O3", "note": "It's at 4i (0.3412, 0, 0.1853).", "r²SCAN": 6.43, "HSE06": 5.66, "PBEsol": 6.67}, {"member": "ordered InGaZnO4", "r²SCAN": 4.78, "HSE06": 4.18, "PBEsol": 4.78}, {"member": "GaAs", "r²SCAN": 24.1, "HSE06": 22.2, "PBEsol": 28.4}, {"member": "GaN", "r²SCAN": 3.47, "HSE06": 3.26, "PBEsol": 3.42}], "agreement": {"all methods": {"on_each_member's_sign": {"agree": 4, "disagree": 0}, "on_each_pair's_order": {"agree": 6, "disagree": 0}}, "HSE06 against r²SCAN": {"on_each_member's_sign": {"agree": 4, "disagree": 0}, "on_each_pair's_order": {"agree": 6, "disagree": 0}, "mean_difference": -0.87, "mean_absolute_difference_as_percent_of_the_mean_size": 9.0, "mean_absolute_difference_in_changes_between_members_as_percent_of_their_mean_size": 8.2}, "PBEsol against r²SCAN": {"on_each_member's_sign": {"agree": 4, "disagree": 0}, "on_each_pair's_order": {"agree": 6, "disagree": 0}, "mean_difference": 1.12, "mean_absolute_difference_as_percent_of_the_mean_size": 11.8, "mean_absolute_difference_in_changes_between_members_as_percent_of_their_mean_size": 20.9}}}, {"quantity": "the fall in the conductivity, as a mean over directions, at 300 K with 1e20 defects per cm³, in per cent", "methods_and_checks": ["Each value is from VASP's force constants in that method, our T-matrix for one defect, and phono3py's Boltzmann equation, with our own sum over the three lowest branches. HSE06 and PBEsol take part of their force constants from r²SCAN, so the three aren't independent. Scattering by free carriers is left out, and for dopants that give them the measured added resistivity is typically four times r²SCAN's. For other impurities r²SCAN's is typically off by a factor of 1.6, either way. Both missed our pass mark of 1.5. Defects nearly always lower the conductivity, so the tally of signs says little here."], "members": [{"member": "β-Ga2O3", "note": "It's at 4i (0.3412, 0, 0.1853).", "r²SCAN": 10.9, "HSE06": 8.5, "PBEsol": 10.3}, {"member": "ordered InGaZnO4", "r²SCAN": 10.5, "HSE06": 9.6, "PBEsol": 10.0}, {"member": "GaAs", "r²SCAN": 51.0, "HSE06": 51.0, "PBEsol": 51.2}, {"member": "GaN", "r²SCAN": 45.1, "HSE06": 43.4, "PBEsol": 43.0}], "agreement": {"margin": 1.0, "all methods": {"on_each_member's_sign": {"agree": 4, "disagree": 0}, "on_each_pair's_order": {"agree": 5, "disagree": 0, "too_close_to_tell": 1}}, "HSE06 against r²SCAN": {"on_each_member's_sign": {"agree": 4, "disagree": 0}, "on_each_pair's_order": {"agree": 5, "disagree": 0, "too_close_to_tell": 1}, "mean_difference": -1.25, "mean_absolute_difference_as_percent_of_the_mean_size": 4.3, "mean_absolute_difference_in_changes_between_members_as_percent_of_their_mean_size": 5.1}, "PBEsol against r²SCAN": {"on_each_member's_sign": {"agree": 4, "disagree": 0}, "on_each_pair's_order": {"agree": 5, "disagree": 0, "too_close_to_tell": 1}, "mean_difference": -0.75, "mean_absolute_difference_as_percent_of_the_mean_size": 2.9, "mean_absolute_difference_in_changes_between_members_as_percent_of_their_mean_size": 4.5}}}, {"quantity": "the guest's mean stiffness against being moved alone, as a change in per cent from that of the atom that it replaces", "methods_and_checks": ["Each value is from VASP's force constants in that method, our T-matrix for one defect, and phono3py's Boltzmann equation, with our own sum over the three lowest branches. HSE06 and PBEsol take part of their force constants from r²SCAN, so the three aren't independent. Scattering by free carriers is left out, and for dopants that give them the measured added resistivity is typically four times r²SCAN's. For other impurities r²SCAN's is typically off by a factor of 1.6, either way. Both missed our pass mark of 1.5."], "members": [{"member": "β-Ga2O3", "note": "It's at 4i (0.3412, 0, 0.1853).", "r²SCAN": -13.0, "HSE06": -12.0, "PBEsol": -13.0}, {"member": "ordered InGaZnO4", "r²SCAN": -24.0, "HSE06": -23.0, "PBEsol": -23.0}, {"member": "GaAs", "r²SCAN": -17.0, "HSE06": -20.0, "PBEsol": -20.0}, {"member": "GaN", "r²SCAN": -22.0, "HSE06": -21.0, "PBEsol": -21.0}], "agreement": {"margin": 2.0, "all methods": {"on_each_member's_sign": {"agree": 4, "disagree": 0}, "on_each_pair's_order": {"agree": 4, "disagree": 0, "too_close_to_tell": 2}}, "HSE06 against r²SCAN": {"on_each_member's_sign": {"agree": 4, "disagree": 0}, "on_each_pair's_order": {"agree": 4, "disagree": 0, "too_close_to_tell": 2}, "mean_difference": 0.0, "mean_absolute_difference_as_percent_of_the_mean_size": 7.9, "mean_absolute_difference_in_changes_between_members_as_percent_of_their_mean_size": 31.6}, "PBEsol against r²SCAN": {"on_each_member's_sign": {"agree": 4, "disagree": 0}, "on_each_pair's_order": {"agree": 4, "disagree": 0, "too_close_to_tell": 2}, "mean_difference": -0.25, "mean_absolute_difference_as_percent_of_the_mean_size": 6.6, "mean_absolute_difference_in_changes_between_members_as_percent_of_their_mean_size": 34.2}}}]}